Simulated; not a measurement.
{"formula": "V5FeRu6", "space_group": "Cmmm", "property": "electric field gradients and quadrupole couplings", "method": {"name": "r²SCAN", "program": "dft", "known_error": "In our tests on 74 crystals, none a known magnet or with a U, 83 quadrupole couplings lay typically 10% from the measured ones, but small ones can be far off, and in four salts with nearly degenerate d orbitals Fe's Mössbauer splittings were mostly 1.6 to 3 times too large."}, "notes": ["The gradients are for atoms at rest. Vzz is the tensor's principal value of largest size. A coupling is the size of eQVzz/h, for the isotope's tabulated quadrupole moment Q (Stone, IAEA, INDC(NDS)-0833, 2021). A site's number counts its element's sites in the structure's order.", "The gradients are those of the magnetic state, whose order, uneven filling of the orbitals or slight distortion can give a site a gradient or an asymmetry that the structure's symmetry forbids. Where it makes a site's atoms differ, the largest is given. An NQR line leaves out the hyperfine field of that order, which would split it.", "The remaining notes are on the crystal's structure and ground state.", "r²SCAN puts the magnetic metals Cr, Fe and Co too low in energy beside many of their compounds, so one that has been made can seem unstable, most of all where that element is among its competing phases.", "r²SCAN can give a metal moments that are too large, or that the real one lacks, and can choose the wrong order."], "caution": "Some of these results are doubtful; see the notes after them.", "values": {"sites": {"V1": {"Vzz_1e21_V_per_m2": -1.18, "asymmetry": 0.77, "Vzz_axis": "along a", "isotope": "51V", "quadrupole_coupling_size_MHz": 1.49, "highest_NQR_line_MHz": 0.298}, "V2": {"Vzz_1e21_V_per_m2": 0.39, "asymmetry": 0.24, "Vzz_axis": "along a", "isotope": "51V", "quadrupole_coupling_size_MHz": 0.485, "highest_NQR_line_MHz": 0.103}, "V3": {"Vzz_1e21_V_per_m2": -0.6, "asymmetry": 0.33, "Vzz_axis": "along c", "isotope": "51V", "quadrupole_coupling_size_MHz": 0.757, "highest_NQR_line_MHz": 0.16}, "Fe": {"Vzz_1e21_V_per_m2": 0.39, "asymmetry": 0.92}, "Ru1": {"Vzz_1e21_V_per_m2": 2.34, "asymmetry": 0.26, "isotope": "101Ru", "quadrupole_coupling_size_MHz": 26.0, "highest_NQR_line_MHz": 7.69}, "Ru2": {"Vzz_1e21_V_per_m2": -1.24, "asymmetry": 0.06, "isotope": "101Ru", "quadrupole_coupling_size_MHz": 13.8, "highest_NQR_line_MHz": 4.15}}}, "structure": {"cell": {"a": 4.228, "b": 12.679, "c": 5.98}, "sites": [["V", "2a", 0, 0, 0], ["V", "4i", 0, 0.3335, 0], ["V", "4j", 0, 0.338, 0.5], ["Fe", "2d", 0, 0, 0.5], ["Ru", "4l", 0, 0.5, 0.2478], ["Ru", "8n", 0, 0.1691, 0.2515]], "relaxed_in": "r²SCAN", "starting_structure": "a calculated one from the Alexandria database"}, "ground_state": {"method": "r²SCAN", "program": "dft", "energy_above_hull_meV_per_atom": 14, "magnetic_order": "ferrimagnetic", "kind_of_order_is_decided_in_this_method": false}, "notes_on_the_results": {"notes": ["At V2, a coarser mesh of k-points changes the gradient by 5%.", "By Löwdin's projections, V1's d orbitals hold 3.81 electrons, and dxy + dx²−y² − (dxz + dyz)/2 − dz² is −0.06, with z along the axis of Vzz; V2's d orbitals hold 3.80 electrons, and dxy + dx²−y² − (dxz + dyz)/2 − dz² is +0.02, with z along the axis of Vzz; V3's d orbitals hold 3.81 electrons, and dxy + dx²−y² − (dxz + dyz)/2 − dz² is −0.03, with z along the axis of Vzz. These counts move charge from anions to cations, so they compare only between sites with like neighbours, and to about 0.03 electron. A positive imbalance makes Vzz more positive, but uneven p orbitals, which aren't counted, often outweigh it.", "At Fe, Ru1 and Ru2, a coarser mesh of k-points may change the gradient by up to a quarter, or by 0.04 × 10²¹ V/m² where it is small.", "Where the asymmetry is near 1, Vzz's sign and axis say little.", "The remaining notes are on the crystal's structure and ground state.", "The magnetic order is undecided, since the lowest states are too close to rank with confidence."]}, "run_times": {"this_property": ["r²SCAN single point with electric field gradients, 2 runs (12 atoms, spin-polarised): 39 s (540 k-points) and 82 s (1,152 k-points) on 16 vCPUs (AMD EPYC).", "r²SCAN single point (12 atoms, 576 k-points, spin-polarised): 52 s on 16 vCPUs (AMD EPYC).", "Together these used 46 vCPU-minutes."]}}